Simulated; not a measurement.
{"film": "amorphous In–Ga–Zn oxide (In:Ga:Zn = 3:1:1)", "defect": "an oxygen vacancy", "method": "Plane-wave PAW DFT in VASP 6.6.1, with the potentials In_d, Ga_d_GW, Zn, O and H, at 450 eV, in a periodic amorphous cell of about 72 metal atoms, made self-consistent at the one k-point (¼, ¼, ¼). Each run begins with a rough one in PBEsol, which in a charged cell gives a BRMIX warning, as it starts from neutral atoms. Every run is a single point at a structure that r²SCAN relaxed in our DFT code, in a cell that a learned potential had quenched. A defect's structure is a minimum from a search about one site. It needn't be the lowest there, nor its charge the stable one. The cell has one defect for about 100 O, and a uniform background cancels any charge. Its O are matched to the perfect film's by the least movement, which also names any vacant site, and a distance from the defect is from the nearest of that site and its H. The O K edge is the absorption of X-rays by one O's 1s electron, in the dipole approximation, as the mean of three polarisations. The cell is made self-consistent, without spin, with a whole 1s electron or half of one taken from that O and from the cell, in the meta-GGA r²SCAN or LAK. With that density held, the empty levels are found at four special k-points. A line's energy is its level, plus the cost in total energy of the whole hole in the same functional, plus one constant for each method, which puts crystalline ZnO's highest peak at 537.6 eV, the median of seven published spectra, which span 1.1 eV. Lines are Gaussians, 1 eV wide at half height, and there are no vibrations or excitations of a second electron. Everything is for 528 to 548 eV. The edge is where the cross-section first reaches 0.25 Mb, the mean energy is weighted by it, and a peak is a maximum that stands out by 3% of the highest. An initial-state shift is the depth of r²SCAN's 1s level with no hole, less the mean in the perfect cell. For that, the levels of the half of the atoms that lie furthest from the defect are aligned with the perfect cell's. The O is the hydroxyl's, or at a vacancy the one within 4 Å whose level the vacancy changes most, up or down. It's compared with the O at the same site of the perfect film. A film's spectrum would be the mean over all its O. In, Ga and Zn count as bonded to O within 2.65, 2.35 and 2.5 Å, and to H within 2.45, 2.2 and 2.25, and H to O within 1.3.", "film's_making": "The film is modelled by 8 cubic, periodic and stoichiometric cells of 168 atoms, with no surface and no hydrogen of their own. A learned potential cooled each from a melt, at 10 K/ps from 1,900 to 700 K, at no pressure. r²SCAN relaxed the cells to zero pressure, though a cube keeps a shear stress of about 1 GPa, and aged them: it put a vacancy (neutral, and +2) or a proton at each O, or a hydride beside each metal atom, relaxed, undid that and relaxed again, and kept any form that was over 0.04 eV lower with no O–O or metal–metal bond. A wider search can still find lower ones. A sputtered or ALD film isn't made so, and its structure may differ.", "known_errors": "At three sites in r²SCAN with a whole hole, a 3×3×3 mesh in place of the four k-points changed the cross-section by 1% on average, and moved the edge and peaks by at most 0.1 eV, though a faint peak can come or go. No larger cell was tried, and no second code has repeated a spectrum.", "lab_check": "Six measured peaks of crystalline β-Ga₂O₃, In₂O₃ and Mg(OH)₂ were compared with our nearest ones. On the scale that we had fixed beforehand, from the highest peaks of ZnO and MgO, r²SCAN's with a whole hole were 1.0 eV off on average, or 30% of the peaks' spacing, which misses our bar of 15%. That matched different peaks of MgO, so after seeing the spectra we set the scale here on ZnO alone. On it the miss is 0.5 eV (15%) with a whole hole in either functional, which is no fresh test. Half a hole does as well on the oxides, but gives no separate first peak in the hydroxide. The heights weren't checked, and we found no measured spectrum of a film like these or of a defect.", "series": "O K edges: oxygen vacancies in amorphous In–Ga–Zn oxide (In:Ga:Zn = 3:1:1)", "cell": {"name": "cell 3, site 136", "atoms_with_no_defect": "In42 Ga14 Zn14 O98", "side_Å": 13.0, "film's_density_g/cm³": 6.27}, "charge": "0", "metals_about_the_vacant_site_in_the_perfect_film": "In3Ga", "atoms_within_4_Å_of_the_defect_or_described_below,_by_their_numbers_in_this_cell,_xyz_in_Å": "the vacant site: 0.00 0.00 0.00; Ga 50: 0.51 -0.54 1.43; In 10: 1.50 0.24 -0.92; In 37: -0.64 -1.93 -1.26; In 39: -0.69 2.60 0.33; O 74: -1.12 -0.65 2.45; O 129: 1.34 2.45 -0.11; O 78: 1.22 0.94 2.39; O 73: -1.56 -0.25 -2.38; O 140: 1.50 -1.77 -1.74; O 86: -2.42 1.42 0.77; O 135: -2.46 -1.98 -0.08; O 159: 1.29 1.28 -2.65; O 124: 3.20 0.32 0.24; O 148: -1.36 2.48 -1.65; O 127: 1.15 -2.07 2.31; In 21: -3.03 -0.54 1.38; In 12: -2.94 1.17 -1.49; O 90: -0.34 -3.53 0.03; Zn 61: 2.72 2.04 1.28; Zn 56: -0.48 0.96 3.63; In 25: -0.46 1.03 -3.70", "O": "atom 124", "is": "the most changed O within 4 Å", "neighbours_(and_how_many_O_each_metal_has)": "Ga at 1.80 Å (4 O), In at 2.06 Å (4 O), Zn at 2.06 Å (5 O)", "from_the_defect_Å": 3.22, "in_the_perfect_film": "Ga at 1.83 Å (4 O), Ga at 2.06 Å (5 O), In at 2.07 Å (5 O)", "moved_from_there_Å": 0.9, "initial-state_shift_in_r²SCAN_eV": -0.2, "of_which_the_change_from_the_perfect_film_eV": -0.42, "absorption_in_the_perfect_film": {"cross-section_in_Mb_at_every_0.5_eV_from_528_eV": {"r²SCAN, whole hole": "0.00 0.00 0.00 0.00 0.00 0.03 0.11 0.22 0.35 0.50 0.61 0.65 0.73 0.80 0.82 0.79 0.71 0.61 0.64 0.72 0.74 0.74 0.77 0.86 0.90 0.84 0.74 0.62 0.50 0.40 0.34 0.32 0.35 0.36 0.33 0.30 0.28 0.29 0.30 0.28 0.25", "r²SCAN, half a hole": "0.00 0.00 0.00 0.00 0.01 0.05 0.13 0.25 0.41 0.55 0.60 0.64 0.69 0.77 0.81 0.79 0.73 0.71 0.75 0.78 0.76 0.79 0.93 1.08 1.11 1.09 0.99 0.84 0.68 0.53 0.43 0.45 0.48 0.45 0.40 0.36 0.36 0.37 0.34 0.30 0.29", "LAK, whole hole": "0.00 0.00 0.00 0.00 0.01 0.04 0.13 0.24 0.35 0.50 0.58 0.62 0.71 0.77 0.77 0.74 0.68 0.62 0.63 0.69 0.70 0.70 0.73 0.82 0.86 0.81 0.73 0.61 0.49 0.40 0.34 0.33 0.35 0.35 0.32 0.29 0.27 0.28 0.30 0.27 0.25"}, "peaks_in_eV_(and_Mb)": {"r²SCAN, whole hole": "534.8 (0.82), 539.9 (0.90), 544.3 (0.37)", "r²SCAN, half a hole": "535.0 (0.81), 540.1 (1.11), 544.0 (0.48)", "LAK, whole hole": "534.7 (0.78), 539.9 (0.86), 544.2 (0.36)"}, "edge_eV": {"r²SCAN, whole hole": 531.62, "r²SCAN, half a hole": 531.52, "LAK, whole hole": 531.55}, "mean_energy_eV": {"r²SCAN, whole hole": 538.62, "r²SCAN, half a hole": 538.95, "LAK, whole hole": 538.62}}, "absorption_with_the_defect": {"cross-section_in_Mb_at_every_0.5_eV_from_528_eV": {"r²SCAN, whole hole": "0.00 0.00 0.00 0.00 0.01 0.03 0.08 0.21 0.39 0.51 0.61 0.76 0.75 0.81 0.97 0.91 0.75 0.72 0.71 0.63 0.57 0.56 0.55 0.57 0.61 0.62 0.59 0.52 0.48 0.51 0.51 0.46 0.40 0.35 0.35 0.35 0.33 0.34 0.35 0.34 0.34", "r²SCAN, half a hole": "0.00 0.00 0.00 0.01 0.03 0.06 0.12 0.24 0.38 0.50 0.63 0.66 0.66 0.86 1.04 0.96 0.87 0.86 0.84 0.76 0.72 0.70 0.69 0.69 0.73 0.73 0.68 0.65 0.69 0.70 0.64 0.57 0.47 0.44 0.42 0.40 0.39 0.39 0.39 0.39 0.38", "LAK, whole hole": "0.00 0.00 0.00 0.00 0.01 0.03 0.10 0.24 0.40 0.50 0.63 0.80 0.80 0.83 0.90 0.81 0.70 0.70 0.66 0.59 0.55 0.54 0.54 0.57 0.60 0.61 0.56 0.50 0.46 0.49 0.50 0.46 0.40 0.35 0.34 0.33 0.32 0.33 0.35 0.33 0.33"}, "peaks_in_eV_(and_Mb)": {"r²SCAN, whole hole": "535.1 (0.98), 540.4 (0.62), 542.7 (0.52)", "r²SCAN, half a hole": "535.0 (1.04), 540.2 (0.74), 542.3 (0.70)", "LAK, whole hole": "533.7 (0.82), 535.0 (0.90), 540.3 (0.61), 542.8 (0.51)"}, "edge_eV": {"r²SCAN, whole hole": 531.6, "r²SCAN, half a hole": 531.53, "LAK, whole hole": 531.52}, "mean_energy_eV": {"r²SCAN, whole hole": 538.67, "r²SCAN, half a hole": 538.92, "LAK, whole hole": 538.62}}, "change_from_the_perfect_film_eV": {"edge": {"r²SCAN, whole hole": -0.02, "r²SCAN, half a hole": 0.01, "LAK, whole hole": -0.03}, "mean energy": {"r²SCAN, whole hole": 0.05, "r²SCAN, half a hole": -0.03, "LAK, whole hole": 0.0}}, "run_times": ["r²SCAN ground state, with core levels and field gradients, in VASP, 2 runs (167 to 168 atoms): 521 to 531 s each on 16 vCPUs (AMD EPYC, Intel Xeon).", "r²SCAN single point with a core hole, and its absorption at that density, in VASP, 2 runs (167 to 168 atoms): 2,431 to 2,849 s each on 16 vCPUs (AMD EPYC).", "r²SCAN single point with half a core hole, and its absorption at that density, in VASP, 2 runs (167 to 168 atoms): 2,711 to 2,742 s each on 16 vCPUs (Intel Xeon).", "LAK single point with a core hole, and its absorption at that density, in VASP, 2 runs (167 to 168 atoms): 2,327 to 2,719 s each on 16 vCPUs (AMD EPYC, Intel Xeon).", "LAK ground state, with core levels and field gradients, in VASP, 2 runs (167 to 168 atoms): 638 to 1,182 s each on 16 vCPUs (AMD EPYC, Intel Xeon)."]}